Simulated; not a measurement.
{"formula": "Mg2Te2O7", "space_group": "Cm", "property": "point defect", "of": {"defect": "interstitial H"}, "method": {"name": "DD-RSH-CAM supercell at one k-point, with the atoms held where r²SCAN left them after a search in PBEsol, and corrected for its size", "program": "VASP 6.6.1, with our DFT code for the band gap and the permittivities, and pydefect 0.10.1 for the correction"}, "notes": ["Charges from +1 to −1 were calculated, in a supercell of 66 atoms whose images lie 9.7 Å apart. There, at one mean-value k-point, away from Γ, VASP relaxed twelve defect structures with PBEsol, and then, with r²SCAN, the best at each charge that the defect held. A relaxation stops, often at its first step in the second functional, once it is predicted to gain under 4 meV more in the first or 8 meV in the second, and that gain is counted. One that runs out of steps may have up to 50 meV left. The size correction (after Kumagai and Oba) uses a static permittivity of 6.9 to 15.8 by axis.", "Only its likeliest places were calculated, so a lower one may have been missed. Only the nearest neighbours are listed, so longer bonds may be left out.", "In our tests on nine oxides of Zn, Cd or main-group metals, DD-RSH-CAM's gap was always wider than the measured one, by 0.7 eV on average. So this gap may be too wide, and levels may lie nearer one edge or both than is given.", "The remaining notes are on the crystal's structure and ground state.", "The gap in r²SCAN is typically 20 to 30% too narrow, by our tests."], "caution": "Some of these results are doubtful; see the notes after them.", "values": {"host_band_gap_eV": 6.15, "stable_charges": [1, -1], "transition_levels": [{"charges": "+1/-1", "above_valence_band_eV": 4.04, "below_conduction_band_eV": 2.11}]}, "structure": {"cell": {"a": 6.773, "b": 8.132, "c": 5.298, "beta": 96.07}, "sites": [["Mg", "4b", 0, 0.1984, 0], ["Te", "2a", 0.2654, 0, 0.567], ["Te", "2a", 0.7218, 0, 0.371], ["O", "2a", 0.0524, 0, 0.3054], ["O", "2a", 0.0801, 0, 0.8094], ["O", "2a", 0.4293, 0, 0.2801], ["O", "4b", 0.2349, 0.3285, 0.1356], ["O", "4b", 0.386, 0.1922, 0.6793]], "relaxed_in": "r²SCAN", "starting_structure": "a calculated one from the Alexandria database"}, "ground_state": {"method": "r²SCAN", "program": "our DFT code", "energy_above_hull_meV_per_atom": 59, "magnetic_order": "none"}, "notes_on_the_results": {"notes": ["VASP then ran DD-RSH-CAM on five of the defect's structures and on the perfect cell, with the atoms held. Those are the states that were stable in r²SCAN or might become so, and the hybrid hasn't tested any other charge. The valence-band top is the perfect cell's highest level, moved by r²SCAN's step from its k-point to the true top, and the gap of 6.2 eV is DD-RSH-CAM's by our DFT code. These values leave out spin–orbit coupling, which hardly changes the ground state's gap. DD-RSH-CAM's share of exact exchange falls from 100% at short range to 29% at long range, which is the inverse of the crystal's electronic permittivity, and is half way between at 0.3 Å.", "As the Fermi level rises through the gap, the defect's charge goes from +1 to −1. (+1/−1) lies 4.04 eV above the valence-band top and 2.11 eV below the conduction-band bottom. It takes more than one electron at once (negative U), and there the charge 0 lies 0.53 eV higher.", "Counting from the valence-band top, the study from r²SCAN's energies, in HSE06's gap of 4.5 eV, has (+1/0) at 2.89 eV; (0/−1) unsettled at 3.28 eV. That puts (+1/0) 1.60 eV below HSE06's conduction-band bottom. That study's energy at a charge of 0 isn't plain r²SCAN's, whose self-interaction tends to spread a carrier. The trapped electron's energy is taken from its orbital, as calculated in the same structure without that carrier. Not all of that study's levels are settled.", "At a charge of +1, it has 1 O at 1.06 Å. At a charge of −1, it has 1 O at 1.02 Å, and 2 O atoms have moved 0.8 to 0.9 Å towards it.", "At a charge of −1, DD-RSH-CAM leaves a force of 1.3 eV/Å, net of any in the perfect cell, on an atom, so that state might gain up to some tenths of an eV by relaxing. With self-interaction taken out, the study in r²SCAN traps an electron 1.60 eV from the conduction-band bottom, at a charge of 0. Methods can differ by half an eV or more on such a carrier, even on one structure.", "In r²SCAN the lowest state at a charge of −1 came from the proton's own structure, and lies 0.17 eV below the best from the other starting structures. From +1 to that state the H stays bonded to O, and one Te–O bond lengthens from 1.89 to 2.42 Å."], "on_the_method": {"known_error": "This sort of defect wasn't checked systematically, but donors' levels deeper than 0.1 eV were 0.4 eV from measured ones on average, and anion vacancies' 0.2 eV."}}, "run_times": {"this_property": ["Our DFT code, r²SCAN DFPT permittivity and Born charges with their ground state (11 atoms, 75 k-points, further k-points of its own for the field's response): 13 s on 16 vCPUs (Intel Xeon).", "Our DFT code, RPA@r²SCAN dielectric matrix at one q-point with its ground state (11 atoms, 3 k-points, 1,302 empty bands, 150 eV screening cutoff): 15 s on 16 vCPUs (Intel Xeon).", "Our DFT code, DD-RSH-CAM single point (11 atoms, 42 k-points): 38 s on 16 vCPUs (Intel Xeon).", "Our DFT code, DD-RSH-CAM's screened stand-in single point with band energies (11 atoms, 42 k-points, bands at 1 k-point): 55 s on 16 vCPUs (Intel Xeon).", "Our DFT code, r²SCAN single point (11 atoms, 75 k-points): 12 s on 4 vCPUs (Intel Xeon).", "Our DFT code, HSE06 single point with band energies (11 atoms, 42 k-points, bands at 1 k-point): 25 s on 16 vCPUs (AMD EPYC).", "Our DFT code, r²SCAN single point with band energies (11 atoms, 144 k-points, bands at 4 k-points): 15 s on 4 vCPUs (Intel Xeon).", "Our DFT code, r²SCAN DFPT Γ-point phonons, permittivity and Born charges with their ground state (11 atoms, 75 k-points, further k-points of its own for the field's response): 18 s on 16 vCPUs (AMD EPYC).", "pydefect, finite-size charge corrections, 22 runs: 2 to 3 s each on 4 vCPUs, summing to 49 s.", "Its runs, timed or not, include those on the perfect crystal, and the semilocal search for the defect's structures."]}}